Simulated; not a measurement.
{"formula": "Zr3Mn", "space_group": "Cmcm", "property": "magnetic ground state among collinear orders", "method": {"name": "r²SCAN", "program": "dft", "known_error": "On metals of V to Ni other than oxides and halides in our tests, it told rightly whether a magnet has a net moment or is an antiferromagnet in 82 of 96, made strong magnets' net moments 14% too large on average, and gave moments to 13 of 22 that have no magnetic order. Its competing phases and elements may have used any of our builds. Put on one zero, their energies agreed within 0.13 meV per atom in nine of ten, but about one magnetic run in fifty ended in another state."}, "notes": ["The moments are spins alone, and a site's is that within a sphere whose radius is about 0.4 of its atom's shortest bond.", "A label such as Zr1 counts that element's sites, in the structure's order.", "Plain r²SCAN's moments in the antiferromagnetic metals that we tested were about right where the measured ones are large, but 1 to 2 μB too high where those are about 2 μB or less. Plain r²SCAN also gives moments, small or large, to many metals that have no magnetic order."], "caution": "Some of these results are doubtful; see the notes after them.", "values": {"magnetic_order": "antiferromagnetic", "kind_of_order_is_decided_in_this_method": true, "net_moment_μB_per_formula_unit": 0.0, "site_moments_μB": {"Zr1": [0.1, -0.1], "Zr2": [0.26, -0.26], "Mn": [3.57, -3.57]}, "list_of_orders": [{"order": "parallel spins", "energy_meV_per_magnetic_atom": 0}, {"order": "the ground state's order (spins opposed in none of the Mn–Mn pairs at 3.23 Å, all at 5.00 Å and all at 5.81 Å)", "energy_meV_per_magnetic_atom": 8.2}, {"order": "spins opposed in none of the Mn–Mn pairs at 3.23 Å, half at 5.00 Å and all at 5.81 Å", "energy_meV_per_magnetic_atom": 20}, {"order": "spins opposed in none of the Mn–Mn pairs at 3.23 Å, all at 5.00 Å and none at 5.81 Å", "energy_meV_per_magnetic_atom": 25}, {"order": "spins opposed in all of the Mn–Mn pairs at 3.23 Å, half at 5.00 Å and half at 5.81 Å", "energy_meV_per_magnetic_atom": 79}]}, "structure": {"cell": {"a": 3.206, "b": 11.287, "c": 9.419}, "sites": [["Zr", "4c", 0, 0.0518, 0.25], ["Zr", "8f", 0, 0.369, 0.0402], ["Mn", "4c", 0, 0.7627, 0.25]], "relaxed_in": "r²SCAN", "starting_structure": "a calculated one from the Alexandria database"}, "ground_state": {"method": "r²SCAN", "program": "dft", "energy_above_hull_meV_per_atom": 78}, "notes_on_the_results": {"notes": ["By their coarse meshes of k-points, the list's energies can be several meV off.", "Learned potentials relaxed some other structures of this formula and put them higher, and DFT didn't calculate them, so one may still be lower.", "Spins are parallel out to 3.21 Å, and opposed in all of the Mn–Mn pairs at 4.98 Å and in all at 5.87 Å. The spins form alternating (011) layers, 3.6 Å apart.", "This is the lowest state found from 11 collinear starts. The list's distances and energies, per Mn, are from rougher runs with fewer k-points, on the structure relaxed from parallel spins. With the two compared states relaxed and with the full k-points, this state lies 7.5 meV per Mn below parallel spins. The list leaves out further states, from +25 up.", "This order ends lower than in the list, after a relaxation that strains the crystal by up to 1.1% and shifts atoms by up to 0.04 Å."]}}